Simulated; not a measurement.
{"formula": "YNiGa", "space_group": "Pnma", "property": "surface energy and work function", "of": {"face": "(1 0 0)", "terminations": ["half a plane of Y, with Y at 0.22 Å beneath it as cut", "half a plane of Y, with Ga at 1.14 Å beneath it as cut"]}, "method": {"name": "r²SCAN on a slab", "program": "dft", "known_error": "In our r²SCAN tests, work functions were 0.2 eV too low on average and up to 0.7 (37 faces of 16 crystals), and five elements' mean surface energies within 21% of measurement; compounds' are untested."}, "notes": ["The slab has no spin, so any moment that Ni would take up at the face is left out.", "The surface stress is rough: in our test on one face of a metal, it went from 0.8 to 1.9 N/m with the mesh and the thickness.", "The cut leaves half of one plane on each side, and a face that ends in a whole plane can have very different values.", "The cut breaks 19.4 Y–Ga (2.99 to 3.11 Å), 19.4 Y–Ni (2.85 to 3.19 Å), 9.7 Y–Y (3.53 to 3.59 Å) and 6.5 Ni–Ga (2.65 Å) bonds per nm², for the two new faces together.", "The slab's two sides differ, so its energy and stress are their means, and any pair of numbers is in the order of the terminations.", "The slab is bare and stoichiometric. A learned potential (PET-OMat) chose its cut and starting positions, from which r²SCAN relaxed it, with its middle held. A reconstruction may have been missed, and no other thickness was tried."], "caution": "The crystal's structure or ground state is in some doubt; see the notes after the results.", "values": {"mean_surface_energy_J_per_m2": 1.52, "work_function_eV": [2.81, 3.37], "mean_tensile_surface_stress_averaged_over_directions_N_per_m": 1.2, "outer_atoms_move_out_from_slab_middle_A": [{"Y": -0.19}, {"Y": -0.21}]}, "structure": {"cell": {"a": 6.901, "b": 4.292, "c": 7.221}, "sites": [["Y", "4c", 0.0163, 0.25, 0.199], ["Ni", "4c", 0.298, 0.25, 0.9108], ["Ga", "4c", 0.182, 0.25, 0.582]], "relaxed_in": "r²SCAN", "starting_structure": "a calculated one from the Materials Project", "slab": {"atoms": 48, "thickness_A": 13.8, "surface_cell": {"a": 4.29, "b": 14.44, "gamma": 90.0}}}, "ground_state": {"method": "r²SCAN", "program": "dft", "energy_above_hull_meV_per_atom": 0, "magnetic_order": "none"}, "notes_on_the_results": {"notes": ["Another cut of this face gives 1.52 J/m², as the mean of its two sides.", "The remaining notes are on the crystal's structure and ground state.", "Learned potentials relaxed some other structures of this formula and put them higher, and DFT didn't calculate them, so one may still be lower."]}, "run_times": {"this_property": ["The learned potential PET-OMat, first guess at the structure, which DFT may not use (12 atoms): 9 s on 4 vCPUs (AMD EPYC).", "The learned potential PET-OMat, screening and relaxations of candidate slabs, 3 runs (at most 112 atoms): from 36 s (1 face) to 3.2 min (13 faces) on 16 vCPUs, summing to 4.4 min.", "r²SCAN relaxation in a fixed cell (36 atoms, 36 k-points, cell with vacuum, 6 steps): 5 s on one H100 GPU.", "r²SCAN single point, 3 runs: from 53 s (12 atoms, 1,040 k-points) to 94 s (36 atoms, 78 k-points, cell with vacuum) on 4 vCPUs, summing to 3.5 min.", "r²SCAN relaxation in a fixed cell, 3 runs (cell with vacuum): from 66 s (24 atoms, 45 k-points, 4 steps) to 3.3 min (48 atoms, 27 k-points, 5 steps) on 16 vCPUs (Intel Xeon), summing to 5.6 min.", "r²SCAN single point, 5 runs: from 16 s (12 atoms, 936 k-points) to 2.7 min (48 atoms, 52 k-points, cell with vacuum) on 16 vCPUs (Intel Xeon), summing to 5.7 min.", "Together these used 4.4 vCPU-hours and 5 s of an H100.", "These runs were for 4 cuts of its faces together."]}}